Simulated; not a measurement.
{"film": "amorphous GeSe₂", "guest": "Ti", "charge": "0", "method": "Plane-wave PAW DFT in our DFT code, at Γ, in fixed periodic cells with one added atom of the guest. Many starts were proposed by a learned potential, and r²SCAN found every structure here, with a cutoff of 330 eV, coarse grids and a held total spin. Energies are single points at those structures, with a free spin and the program's search for lower electronic states, in r²SCAN, r²SCAN+rVV10 and PBEsol at 570 eV, and in HSE06 and DD-PBE0 at 510 eV. (The cutoffs are smooth, and the program's warnings quote their upper ends, 10% higher.) Another method may prefer another site, spin or path than r²SCAN's. DD-PBE0 is PBE0 with 1/ε∞ of exact exchange, here 0.18. A full shell with a wide gap was tested for a magnetic state only in r²SCAN. There is no spin–orbit coupling, and no thermal or zero-point term. A cell's highest filled and lowest empty Kohn–Sham levels are given where they lie at the guest, shifted for its images, which can put them outside the gap.", "cells": "The film is modelled by 6 periodic cells, with no surface, which were chosen from 10 for a low energy and a wide gap. First a learned NEP potential quenched them from the melt at a median rate of about 0.5 K/ps under 0.3 GPa, and the learned PET-MAD-S 1.6 annealed those. r²SCAN, in an earlier build of our DFT code, then aged each by keeping whichever of over 100 local disturbances lowered it, and r²SCAN+rVV10 relaxed it to zero stress. This record uses 3 of them. ", "check_against_measurements": "This film and charge haven't been checked. In the method's main check, which it missed, singly charged ions' barriers in SiO₂ and As₂Se₃ were about a quarter too low. Six looser comparisons were from 56% too low to 31% too high, and four disputed or doubtful measurements were missed by factors of 2 to 9.", "known_errors": "Cells' barriers scatter by a median 21% of their mean. A missed chain leaves a barrier too high, and a missed site too low. Searched twice as hard from another seed, 11 barriers under 2.8 eV moved by a mean of 7% (37% at worst). Higher ones are usually too high: 11 moved by a mean of 12% (39% at worst), mostly downwards. The RPA, at r²SCAN's structures, differed from 113 full shells' barriers by a mean of 4%, and VASP's r²SCAN from 14 barriers by 1%. In cells four times as large, 9 barriers at charge +1 moved by a mean of 1.4%, and 3 other saddles weren't found again. Real films have rarer and deeper traps, and other defects, than a few small cells do.", "film_alone": {"atoms_in_a_cell": {"Ge": 34, "Se": 68}, "density_g_per_cm3": 4.15, "r²SCAN_permittivity_at_Γ_as_a_median_of_three_cells": {"static": 7.86, "optical": 5.7}, "flaws_summed_over_these_cells": {"Ge with 2 bonds": 5, "Ge with 3 bonds": 3, "Se with 3 bonds": 4, "Se with 1 bonds": 1}}, "definitions": "A cell's barrier is the highest top on the lowest chain of hops found that takes the guest from its lowest site to a site at least 10 Å away, and counts from the lowest site. The search, in r²SCAN, pulled the guest from the low sites in many directions, ran elastic bands between some of them, converged the saddles that mattered, and relaxed to both sides of each. The other methods were run only at the first site and r²SCAN's one or two highest tops, so they can miss their own highest. It's that atom's own barrier, with no field and no other defect. The charge is the whole cell's, and the barrier has no correction for its images. The film's strain energy is that of its atoms as they stand, with the guest taken away, over the untouched film. Its lasting change compares the last site with the first, each emptied and relaxed. Two of the film's atoms count as bonded up to 0.33 Å over their covalent radii's sum, unless both are Si, Ge, B or P and they share two or more N, O or C neighbours. A bond is listed as broken or made only if their distance also changes by over 0.5 Å, and a metal's contacts with metals, Si or Ge aren't listed.", "this_charge's_mean_energy_over_the_stablest_at_mid-gap_eV": {"r²SCAN": 0.0, "HSE06": 0.0}, "methods_spread_percent_of_r²SCAN's": 19, "methods_agree_on_the_cells'_order": false, "by_cell": {"cell 1": {"search": "273 pulls (118 of them drawing together atoms of the film that had lost a bond) and 5 bands met 248 sites and 14 converged saddles, in 18,530 force calls, of which the last 4,508 gained little or nothing.", "r²SCAN": {"lowest_site": {"film's_bonds_changed": {"broken": {"Ge–Se": 1, "Se–Se": 1}}, "neighbours_Å": "Se 2.29, Se 2.44, Se 2.45, Se 2.49", "guest's_Bader_charge_e": 1.64, "cell's_moment_μB": 0, "film's_strain_energy_eV": 3.44}, "highest_top": {"distance_from_the_lowest_site_Å": 9.4, "film's_bonds_changed_since_then": {"broken": {"Ge–Se": 7}, "made": {"Ge–Se": 4, "Ge–Ge": 1, "Se–Se": 2}}, "neighbours_Å": "Se 2.42, Se 2.46, Se 2.54, Ge 2.58, Se 2.60, Se 2.63", "guest's_Bader_charge_e": 1.62, "cell's_moment_μB": 0, "film's_strain_energy_eV": 5.38, "atoms_within_3.6_Å_of_the_guest_xyz": "Se 0.91 -1.14 1.93; Se -1.10 -1.97 0.99; Se 1.04 2.17 -0.81; Ge -1.46 -0.50 -2.06; Se -2.07 1.55 0.22; Se 0.93 -1.16 -2.17; Se -1.05 2.19 2.37; Ge 1.82 1.01 -2.68"}, "hops": [{"top_eV": 1.73, "top_is": "the highest point of a pull or a band, as no saddle converged", "next_site_eV": 0.79, "neighbours_there_Å": "Se 2.43, Se 2.47, Se 2.50, Se 2.52, Se 2.71", "guest_moves_Å": 3.6, "film's_largest_move_Å": 1.4, "lesser_sites_passed": 3}, {"top_eV": 2.19, "neighbours_at_the_top_Å": "Se 2.35, Se 2.40, Se 2.41, Se 2.58, Ge 2.82, Ge 3.16", "next_site_eV": 1.1, "neighbours_there_Å": "Se 2.42, Se 2.54, Ge 2.57, Se 2.73, Se 2.76, Se 2.77, Se 2.89", "guest_moves_Å": 4.0, "film's_largest_move_Å": 2.7, "lesser_sites_passed": 4}, {"top_eV": 2.05, "neighbours_at_the_top_Å": "Se 2.28, Se 2.50, Ge 2.59, Se 2.63, Se 2.72, Ge 2.82, Se 2.85", "next_site_eV": 1.48, "neighbours_there_Å": "Se 2.44, Se 2.50, Se 2.57, Ge 2.58, Se 2.69, Se 2.72, Ge 2.88", "guest_moves_Å": 0.9, "film's_largest_move_Å": 2.7}, {"top_eV": 2.67, "neighbours_at_the_top_Å": "Se 2.44, Se 2.50, Se 2.65, Se 2.70, Ge 2.71, Se 2.73", "next_site_eV": 1.69, "neighbours_there_Å": "Se 2.47, Se 2.47, Se 2.66, Se 2.66, Se 2.74, Ge 2.85, Se 2.92", "guest_moves_Å": 2.5, "film's_largest_move_Å": 1.8, "lesser_sites_passed": 4}, {"top_eV": 2.78, "neighbours_at_the_top_Å": "Se 2.42, Se 2.46, Se 2.54, Ge 2.58, Se 2.60, Se 2.63", "next_site_eV": 1.58, "neighbours_there_Å": "Se 2.44, Ge 2.48, Se 2.51, Se 2.58, Se 2.68, Se 2.78, Se 3.37", "guest_moves_Å": 1.2, "film's_largest_move_Å": 1.1, "lesser_sites_passed": 2}, {"top_eV": 2.26, "neighbours_at_the_top_Å": "Se 2.46, Se 2.51, Se 2.53, Se 2.56, Se 2.58, Se 3.12", "next_site_eV": 1.76, "neighbours_there_Å": "Se 2.41, Se 2.46, Se 2.50, Se 2.69, Se 2.69, Se 2.99, Ge 3.04", "guest_moves_Å": 1.3, "film's_largest_move_Å": 2.4, "lesser_sites_passed": 3}], "film's_bonds_changed_at_the_end": {"broken": {"Ge–Se": 7, "Se–Se": 1}, "made": {"Ge–Ge": 2, "Ge–Se": 5, "Se–Se": 1}}, "lasting_change_in_the_film_eV": 3.12}}, "cell 3": {"search": "383 pulls (151 of them drawing together atoms of the film that had lost a bond) and 18 bands met 307 sites and 32 converged saddles, in 28,458 force calls, of which the last 3,932 gained little or nothing.", "r²SCAN": {"lowest_site": {"film's_bonds_changed": {"broken": {"Ge–Se": 3, "Se–Se": 1}, "made": {"Ge–Se": 2}}, "neighbours_Å": "Se 2.39, Se 2.50, Se 2.56, Se 2.58, Se 2.80, Se 2.93", "guest's_Bader_charge_e": 1.72, "cell's_moment_μB": 0, "lowest_empty_level": {"share_on_the_guest": 0.61}, "film's_strain_energy_eV": 3.64}, "highest_top": {"distance_from_the_lowest_site_Å": 7.9, "film's_bonds_changed_since_then": {"broken": {"Ge–Se": 4}, "made": {"Ge–Se": 5}}, "neighbours_Å": "Se 2.35, Se 2.38, Se 2.63, Se 2.67, Ge 2.83, Se 3.01, Ge 3.12", "guest's_Bader_charge_e": 1.64, "cell's_moment_μB": 0, "lowest_empty_level": {"share_on_the_guest": 0.57}, "film's_strain_energy_eV": 3.79}, "hops": [{"top_eV": 1.61, "neighbours_at_the_top_Å": "Se 2.42, Se 2.45, Se 2.45, Se 2.76, Ge 2.96, Se 3.15", "next_site_eV": 0.38, "neighbours_there_Å": "Se 2.38, Se 2.38, Se 2.47, Se 2.47, Ge 2.94, Se 3.24", "guest_moves_Å": 2.8, "film's_largest_move_Å": 2.6, "lesser_sites_passed": 4}, {"top_eV": 1.65, "neighbours_at_the_top_Å": "Se 2.36, Se 2.37, Se 2.44, Se 2.59, Ge 3.05", "next_site_eV": 0.8, "neighbours_there_Å": "Se 2.38, Se 2.40, Se 2.41, Se 2.42, Ge 2.89", "guest_moves_Å": 1.2, "film's_largest_move_Å": 2.1, "lesser_sites_passed": 1}, {"top_eV": 1.62, "neighbours_at_the_top_Å": "Se 2.51, Se 2.51, Se 2.57, Se 2.68, Se 2.82, Ge 2.89, Se 2.91", "next_site_eV": 0.39, "neighbours_there_Å": "Se 2.39, Se 2.46, Se 2.46, Se 2.47, Se 2.83, Ge 2.96", "guest_moves_Å": 3.0, "film's_largest_move_Å": 1.2, "lesser_sites_passed": 3}, {"top_eV": 2.06, "neighbours_at_the_top_Å": "Se 2.39, Se 2.42, Se 2.46, Se 2.82, Se 2.87", "next_site_eV": 0.92, "guest_moves_Å": 2.9, "film's_largest_move_Å": 2.0, "lesser_sites_passed": 2}, {"top_eV": 2.28, "neighbours_at_the_top_Å": "Se 2.35, Se 2.38, Se 2.63, Se 2.67, Ge 2.83, Se 3.01, Ge 3.12", "next_site_eV": 0.53, "neighbours_there_Å": "Se 2.36, Se 2.42, Se 2.42, Se 2.67, Se 2.76, Ge 2.91", "guest_moves_Å": 2.3, "film's_largest_move_Å": 1.8}, {"top_eV": 2.08, "neighbours_at_the_top_Å": "Se 2.38, Se 2.41, Se 2.41, Se 2.43, Ge 2.84", "next_site_eV": 1.79, "neighbours_there_Å": "Se 2.39, Se 2.42, Se 2.42, Se 2.43, Ge 2.87", "guest_moves_Å": 2.3, "film's_largest_move_Å": 3.1, "lesser_sites_passed": 4}], "film's_bonds_changed_at_the_end": {"broken": {"Ge–Se": 9}, "made": {"Ge–Se": 9}}, "lasting_change_in_the_film_eV": 0.97}}}, "doubts": ["Some of these results are doubtful; see the notes after them."], "notes_on_the_results": {"doubts": ["At the lowest site in cell 1, the guest binds to or undoes a flaw of the cell's own (Ge with 2 bonds), which may hold some of the charge, and may be rarer in a real film.", "In cell 1 the guest leaves the film damaged, so a lower way probably exists, which may be a collective one.", "At the lowest site in cell 2, the guest binds to or undoes a flaw of the cell's own (Ge with 2 bonds, Ge with 3 bonds, Se with 3 bonds), which may hold some of the charge, and may be rarer in a real film.", "In cell 2 the guest leaves the film damaged, so a lower way probably exists, which may be a collective one.", "At the lowest site in cell 3, the guest binds to or undoes a flaw of the cell's own (Se with 1 bonds, Se with 3 bonds), which may hold some of the charge, and may be rarer in a real film.", "In cell 3 the guest leaves the film damaged, so a lower way probably exists, which may be a collective one."]}, "run_times": ["further relaxations at one charge, in r²SCAN at the searches' cutoff, in our DFT code, 3 runs (103 atoms): 165 to 239 s each on one H100.", "a stretch of the search for hops, in r²SCAN at the searches' cutoff, in our DFT code, 9 runs (103 atoms): 454 to 2,626 s each on one H100.", "searches for saddles and their ends with a learned potential, and not DFT, 6 runs (103 atoms): 633 to 813 s each on one shared H100.", "single points in r²SCAN, with the search for lower states, in our DFT code, 12 runs (102 to 103 atoms): 481 to 3,828 s each on 8 vCPUs (AMD EPYC 9755).", "single points in r²SCAN, then r²SCAN+rVV10, then PBEsol, with the search for lower states, in our DFT code, 7 runs (103 atoms): 754 to 1,235 s each on 8 vCPUs (AMD EPYC 9755).", "single points in HSE06, then DD-PBE0, with the search for lower states, in our DFT code, 7 runs (103 atoms): 54 to 83 s each on one H100.", "relaxations of the film with the guest taken out, in r²SCAN at the searches' cutoff, in our DFT code, 3 runs (102 atoms): 1,012 to 1,322 s each on 4 vCPUs (AMD EPYC 9755).", "bands that could complete a lower chain, in r²SCAN at the searches' cutoff, in our DFT code, 3 runs (103 atoms): 29 to 56 s each on one H100."]}